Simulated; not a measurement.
{"formula": "K3CdCl5", "space_group": "I4/mcm", "property": "band gap", "method": {"name": "HSE06, without phonons or spin–orbit coupling, but for the values that name the coupling", "program": "dft"}, "notes": ["Coordinates of k are in the reciprocal axes of the conventional cell."], "structure": {"cell": {"a": 8.22, "c": 14.843}, "sites": [["K", "4a", 0, 0, 0.25], ["K", "8h", 0.1545, 0.6545, 0], ["Cd", "4b", 0, 0.5, 0.25], ["Cl", "4c", 0, 0, 0], ["Cl", "16l", 0.1628, 0.6628, 0.3545]], "relaxed_in": "r²SCAN+rVV10", "starting_structure": "a calculated one from the Alexandria database"}, "values": {"band_gap_eV": 4.72, "gap_type": "indirect", "valence_top_at": "zone-boundary point k = (0, 0, 1)", "conduction_bottom_at": "Γ", "least_direct_gap_eV": 4.78, "least_direct_gap_at": "Γ", "band_gap_with_spin_orbit_eV": 4.71}, "ground_state": {"method": "r²SCAN+rVV10", "program": "dft", "energy_above_hull_meV_per_atom": 61, "band_gap_eV": 3.89, "magnetic_order": "none"}, "notes_on_the_results": {"notes": ["The gap with spin–orbit coupling is HSE06's, less the 0.01 eV that the coupling takes from the gap in r²SCAN on this structure."], "on_the_method": {"known_error": "In our tests on ten ionic halides to which it gave 4 to 6 eV, HSE06 was 1.1 to 2.6 eV narrower than the measured band gap."}}, "run_times": {"this_property": ["HSE06 single point with band energies (18 atoms, 16 k-points, bands at 2 k-points): 30 s on 16 vCPUs (Intel Xeon).", "r²SCAN single point, 2 runs (18 atoms): 14 s (16 k-points) and 18 s (75 k-points) on 4 vCPUs (Intel Xeon).", "r²SCAN single point with band energies (18 atoms, 16 k-points, bands at 38 k-points): 11 s on 16 vCPUs (AMD EPYC).", "r²SCAN single point with band energies, 2 runs (18 atoms, 16 k-points): 15 s (bands at 6 k-points) and 18 s (bands at 12 k-points) on 4 vCPUs (Intel Xeon).", "r²SCAN+SOC single point with band energies (18 atoms, 16 k-points, with a search for the band edges over many further k-points): 35 s on 16 vCPUs (Intel Xeon).", "Together these used 25 vCPU-minutes.", "Of these, the runs added for a study of the band edges with spin–orbit coupling (methods run: r²SCAN, r²SCAN+SOC) used 17 vCPU-minutes.", "A calculation may also rest on runs that weren't added for it."]}}